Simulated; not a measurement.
{"material": "amorphous SiO₂/largely crystalline HfO₂ with an oxide layer of 75% V and 25% Sc", "family": "dipole layers between amorphous silica and largely crystalline hafnia", "design": {"dopant": "V", "codopant": "Sc", "share": 25}, "added_cations_1e14_per_cm2": {"Sc": 1.81, "V": 5.44}, "method": "Learned potentials made this structure. NEP89 quenched the two films, and PET-MAD relaxed them, and then, with every mass set to 25 u, melted the middle of the stack at 5000 K, held it at 3200 K for 4.5 ps, cooled it to 1400 K in 9 ps and then to 100 K, and relaxed it. r²SCAN at 500 eV (PAW, Γ point, dipole correction) then relaxed it for up to 12 steps, towards 0.12 eV/Å. Atoms tagged 0 stayed where the potentials put them, and those tagged 2 moved as one body. The undoped stacks' and crystalline oxides' values were calculated beforehand in the DFT code, with the same PAW files. A threshold shift is the vacuum step of a blank, which is the same stack with a layer of HfO₂, less this stack's.", "check_against_measurements": "This method missed its check: for six elements, differences between mean shifts were 0.32 V off, where 0.25 was allowed and predicting no change gives 0.44. That supports a large change's direction, and not its size. The other quantities are unchecked. Measured with Sc alone, in other stacks: −0.05 V for a whole film of its oxide, with fixed charge taken out (Adachi et al., ECS Transactions 11(4), 157, 2007). No measured shift was compared for V.", "limits": "There is no silicon channel, gate metal or fixed charge, and the layer was put at the interface by hand. The potentials have no explicit long-range electrostatics. PET-MAD's energies favour large dipoles more than r²SCAN's do, so it probably exaggerates differences between layers. The slab's free faces can set its gap. The melt's height is fixed by an assumed volume for each oxide, which the added thickness mostly repeats.", "note": "This is one small glass. Its step scatters from glass to glass by 0.6 to 1.2 V, depending on the layer, so only the mean of many is a prediction. A state's shares are as the DFT code divides it among the atoms, and another division would give other shares.", "zero_of_the_shifts": "The blank only adds HfO₂ to HfO₂, which should shift nothing, yet its vacuum step lies 0.26 ± 0.05 V from that of the stack with no layer, for an unknown cause. So the zero of these shifts is unsure by about that much, and those from the blank were mostly more negative than the measured ones. This layer's mean shift is negative from the blank and positive from the stack with no layer, so the calculation doesn't show which way it moves a threshold.", "threshold_shift_of_all_cells_V": {"mean": -0.127, "standard_error": 0.072, "cells": 121, "mean_from_the_stack_with_no_layer": 0.141}, "r2SCAN": {"vacuum_step_hafnia_less_silica_eV": -1.754, "slab_gap_eV": 2.228, "highest_filled_state_shares": {"O": 0.94, "Si": 0.0, "Hf": 0.06, "V": 0.01, "Sc": 0.0}, "lowest_empty_state_shares": {"O": 0.25, "Si": 0.0, "Hf": 0.04, "V": 0.72, "Sc": 0.0}, "threshold_shift_V": 0.331, "largest_force_left_eV_per_angstrom": 0.092, "dopants": {"Sc": {"effective_coordination_number": 5.64, "oxygen_bond_angstrom": 2.114, "share_of_its_oxygens_on_Si": 0.6, "share_of_its_oxygens_on_Hf": 0.3}, "V": {"effective_coordination_number": 4.0, "oxygen_bond_angstrom": 1.73, "share_of_its_oxygens_on_Si": 0.21, "share_of_its_oxygens_on_Hf": 0.67}}, "Si_O_Si_bridges": 42, "oxygens_on_one_Si": 12, "O_O_bonds": 0}, "structure_from_the_learned_potentials": {"cell_angstrom": [10.5, 10.5, 30.0], "elements": "O O Si O O O O O O Si Si O Si Si Si O O O Si O O O Si O O O Si Si O O Si O O O Si O Si O O Si O O O O O Si O Si O Si Si O O Si Si Si O O O O O Si O O O O Si Si O O O O Hf Hf O Hf O O Hf O Hf O O Hf Hf O Hf O Hf O O O O O O Hf O O O O O Hf O Hf O O Hf Hf O O Hf O O O O O O O O O Hf O O O O Hf O O Hf Hf Hf O O Hf O Hf Hf O O O O O Hf O O O O O V O O O O O Sc O O V O O O V V V Sc O V O O O", "tags": "10000100011111010100010000011110100100011101110110011100100100010010101011121212111122212122221111112211112121212221212212112212111122222222112211111111111111111111111111", "positions_angstrom": [[5.134, 4.567, 10.297], [2.27, 1.735, 8.537], [4.449, 5.534, 6.34], [8.019, 7.15, 5.347], [8.524, 3.012, 6.571], [1.564, 3.749, 9.765], [5.318, 6.712, 5.599], [0.569, 9.319, 8.787], [6.514, 10.289, 7.837], [2.86, 0.76, 9.704], [2.303, 9.895, 12.078], [5.636, 8.642, 9.708], [9.341, 9.966, 17.532], [9.967, 2.455, 12.892], [6.81, 8.898, 8.655], [8.454, 1.837, 12.939], [5.598, 1.404, 5.974], [8.318, 9.046, 9.286], [6.651, 0.181, 6.239], [6.735, 7.722, 7.545], [9.37, 0.597, 7.991], [3.438, 0.403, 12.92], [8.494, 4.187, 7.684], [1.124, 5.967, 8.462], [9.398, 8.479, 7.038], [2.342, 7.92, 7.316], [1.857, 1.486, 6.949], [10.448, 3.718, 10.11], [4.242, 1.157, 10.501], [0.565, 8.228, 15.87], [7.011, 2.267, 13.479], [7.057, 4.287, 8.384], [4.113, 4.979, 12.752], [2.818, 5.676, 6.246], [5.484, 4.293, 8.729], [3.802, 3.62, 15.131], [4.62, 2.615, 6.472], [8.17, 0.663, 5.802], [8.886, 5.684, 7.268], [4.905, 8.53, 11.144], [0.767, 4.396, 18.783], [5.128, 6.976, 11.537], [1.88, 10.378, 6.717], [3.307, 8.793, 11.381], [0.407, 1.411, 13.674], [1.524, 5.379, 9.912], [4.791, 5.529, 7.935], [3.117, 4.248, 13.78], [5.584, 9.779, 11.97], [1.972, 9.331, 7.951], [1.638, 6.504, 6.996], [10.119, 2.687, 11.286], [0.304, 9.873, 18.28], [4.315, 5.598, 11.273], [9.27, 1.555, 6.667], [6.573, 7.714, 5.925], [1.21, 9.346, 13.049], [0.367, 1.914, 6.39], [4.869, 4.063, 5.74], [5.747, 1.854, 12.553], [4.868, 2.918, 8.073], [9.285, 6.987, 6.386], [3.149, 9.836, 8.943], [10.277, 5.731, 16.116], [9.59, 3.572, 8.712], [6.321, 9.27, 5.452], [4.794, 0.708, 11.975], [9.541, 9.507, 8.294], [1.796, 0.41, 10.892], [3.066, 2.214, 6.152], [2.859, 5.955, 10.6], [0.346, 6.641, 5.994], [4.828, 4.364, 20.585], [8.276, 4.046, 20.518], [1.728, 0.099, 15.679], [3.146, 0.666, 23.116], [8.538, 2.763, 18.767], [8.396, 9.758, 22.637], [4.476, 9.642, 20.425], [6.645, 7.353, 24.65], [9.664, 4.057, 17.697], [3.247, 2.694, 17.84], [1.95, 7.539, 18.394], [1.288, 10.127, 20.362], [10.146, 5.914, 23.127], [3.142, 4.54, 24.601], [8.399, 3.249, 24.223], [1.951, 5.292, 14.354], [4.897, 8.501, 24.221], [2.759, 8.547, 20.794], [1.397, 7.03, 22.835], [4.894, 1.784, 22.83], [4.896, 7.032, 22.832], [3.144, 9.79, 24.584], [6.631, 5.579, 20.942], [6.853, 1.391, 19.07], [0.031, 8.442, 20.505], [4.87, 7.919, 19.278], [7.577, 7.979, 20.061], [6.068, 7.185, 17.209], [10.144, 7.352, 24.65], [3.146, 5.913, 23.127], [3.089, 0.51, 21.088], [1.526, 7.021, 20.242], [6.51, 3.002, 20.428], [0.043, 5.693, 20.973], [6.645, 5.916, 23.124], [1.154, 3.775, 20.628], [10.15, 2.099, 24.644], [3.864, 8.689, 16.637], [8.396, 8.504, 24.222], [5.904, 2.576, 17.4], [8.401, 4.508, 22.644], [1.4, 1.784, 22.825], [1.391, 9.756, 22.637], [2.805, 10.281, 18.752], [6.648, 9.796, 24.593], [3.308, 3.06, 20.438], [4.901, 9.757, 22.638], [10.151, 4.542, 24.601], [8.656, 9.489, 20.612], [3.146, 2.096, 24.65], [8.466, 3.781, 16.026], [9.401, 0.273, 16.185], [4.891, 4.506, 22.644], [4.895, 3.249, 24.225], [6.784, 0.158, 20.808], [6.646, 4.543, 24.595], [1.923, 9.209, 17.16], [6.791, 6.576, 19.056], [4.469, 4.162, 16.975], [9.911, 3.096, 21.04], [8.394, 7.033, 22.833], [10.148, 0.665, 23.117], [6.646, 2.102, 24.646], [1.396, 8.5, 24.222], [6.646, 0.667, 23.118], [3.148, 7.35, 24.653], [10.145, 9.794, 24.592], [8.397, 1.784, 22.83], [2.384, 2.985, 13.165], [3.061, 5.644, 20.921], [1.399, 3.248, 24.223], [1.396, 4.504, 22.642], [3.642, 5.979, 16.98], [9.06, 8.558, 14.464], [6.05, 4.908, 15.984], [6.851, 1.514, 14.903], [4.428, 7.418, 17.552], [0.04, 5.305, 10.668], [1.408, 1.726, 19.6], [4.272, 0.974, 15.702], [6.998, 3.892, 13.62], [10.041, 3.939, 13.662], [0.076, 10.104, 14.584], [5.258, 5.021, 18.774], [10.083, 0.427, 21.064], [7.451, 4.755, 15.103], [8.822, 8.378, 17.171], [8.419, 10.477, 18.794], [6.364, 0.084, 17.346], [5.806, 1.222, 16.268], [0.487, 4.595, 15.01], [3.104, 1.695, 19.188], [2.569, 1.547, 14.566], [8.419, 5.33, 18.809], [9.44, 7.59, 15.721], [4.84, 0.96, 19.383], [8.139, 6.294, 15.015], [0.762, 3.361, 16.071]]}, "structure_after_r2SCAN": {"cell_angstrom": [10.5, 10.5, 30.0], "elements": "O O Si O O O O O O Si Si O Si Si Si O O O Si O O O Si O O O Si Si O O Si O O O Si O Si O O Si O O O O O Si O Si O Si Si O O Si Si Si O O O O O Si O O O O Si Si O O O O Hf Hf O Hf O O Hf O Hf O O Hf Hf O Hf O Hf O O O O O O Hf O O O O O Hf O Hf O O Hf Hf O O Hf O O O O O O O O O Hf O O O O Hf O O Hf Hf Hf O O Hf O Hf Hf O O O O O Hf O O O O O V O O O O O Sc O O V O O O V V V Sc O V O O O", "tags": "10000100011111010100010000011110100100011101110110011100100100010010101011121212111122212122221111112211112121212221212212112212111122222222112211111111111111111111111111", "positions_angstrom": [[5.134, 4.554, 10.3], [2.27, 1.735, 8.537], [4.449, 5.534, 6.34], [8.019, 7.15, 5.347], [8.524, 3.012, 6.571], [1.567, 3.743, 9.738], [5.318, 6.712, 5.599], [0.569, 9.319, 8.787], [6.514, 10.289, 7.837], [2.835, 0.751, 9.697], [2.251, 9.846, 12.026], [5.638, 8.625, 9.711], [9.155, 9.973, 17.376], [9.875, 2.432, 12.793], [6.81, 8.898, 8.655], [8.363, 1.808, 12.81], [5.598, 1.404, 5.974], [8.317, 9.048, 9.285], [6.651, 0.181, 6.239], [6.735, 7.722, 7.545], [9.37, 0.597, 7.991], [3.366, 0.361, 12.871], [8.494, 4.187, 7.684], [1.124, 5.967, 8.462], [9.398, 8.479, 7.038], [2.342, 7.92, 7.316], [1.857, 1.486, 6.949], [10.454, 3.716, 10.089], [4.209, 1.145, 10.486], [0.341, 8.238, 15.717], [6.944, 2.286, 13.369], [7.057, 4.287, 8.384], [4.044, 4.94, 12.735], [2.818, 5.676, 6.246], [5.484, 4.293, 8.729], [3.488, 3.492, 15.014], [4.62, 2.615, 6.472], [8.17, 0.663, 5.802], [8.886, 5.684, 7.268], [4.882, 8.501, 11.134], [0.543, 4.384, 18.648], [5.115, 6.951, 11.548], [1.88, 10.378, 6.717], [3.278, 8.752, 11.351], [0.31, 1.417, 13.608], [1.525, 5.37, 9.903], [4.791, 5.529, 7.935], [2.937, 4.191, 13.63], [5.537, 9.754, 11.972], [1.972, 9.331, 7.951], [1.638, 6.504, 6.996], [10.089, 2.639, 11.203], [0.119, 9.809, 18.115], [4.3, 5.576, 11.268], [9.27, 1.555, 6.667], [6.573, 7.714, 5.925], [1.134, 9.315, 12.98], [0.367, 1.914, 6.39], [4.869, 4.063, 5.74], [5.658, 1.842, 12.51], [4.868, 2.918, 8.073], [9.285, 6.987, 6.386], [3.149, 9.836, 8.943], [10.044, 5.778, 15.901], [9.59, 3.572, 8.712], [6.321, 9.27, 5.452], [4.731, 0.671, 11.954], [9.541, 9.507, 8.294], [1.755, 0.379, 10.856], [3.066, 2.214, 6.152], [2.859, 5.947, 10.581], [0.346, 6.641, 5.994], [4.614, 4.307, 20.423], [8.09, 4.021, 20.354], [1.6, 0.094, 15.57], [2.922, 0.59, 22.948], [8.352, 2.732, 18.603], [8.171, 9.682, 22.47], [4.23, 9.562, 20.233], [6.42, 7.277, 24.483], [9.452, 4.017, 17.54], [3.045, 2.585, 17.674], [1.809, 7.476, 18.23], [1.072, 10.048, 20.196], [9.921, 5.838, 22.96], [2.917, 4.464, 24.433], [8.175, 3.173, 24.056], [1.774, 5.25, 14.182], [4.673, 8.425, 24.054], [2.523, 8.468, 20.624], [1.173, 6.954, 22.667], [4.67, 1.708, 22.663], [4.672, 6.956, 22.665], [2.919, 9.714, 24.416], [6.397, 5.539, 20.771], [6.661, 1.352, 18.932], [-0.191, 8.365, 20.299], [4.658, 7.837, 19.124], [7.378, 7.938, 19.855], [5.806, 7.072, 17.049], [9.92, 7.276, 24.482], [2.922, 5.837, 22.96], [2.871, 0.452, 20.915], [1.295, 6.94, 20.057], [6.307, 2.977, 20.256], [-0.206, 5.614, 20.82], [6.421, 5.84, 22.957], [0.942, 3.699, 20.469], [9.925, 2.023, 24.476], [3.658, 8.588, 16.465], [8.172, 8.428, 24.055], [5.709, 2.557, 17.272], [8.177, 4.432, 22.477], [1.176, 1.708, 22.658], [1.167, 9.68, 22.469], [2.627, 10.19, 18.61], [6.424, 9.72, 24.426], [3.118, 2.983, 20.267], [4.677, 9.681, 22.47], [9.926, 4.466, 24.434], [8.443, 9.437, 20.451], [2.922, 2.02, 24.483], [8.194, 3.875, 15.89], [9.266, 0.308, 16.05], [4.667, 4.43, 22.477], [4.671, 3.173, 24.058], [6.593, 0.121, 20.655], [6.422, 4.467, 24.428], [1.728, 9.154, 16.987], [6.557, 6.531, 18.894], [4.241, 4.093, 16.826], [9.7, 3.027, 20.872], [8.17, 6.957, 22.666], [9.923, 0.589, 22.95], [6.421, 2.026, 24.479], [1.172, 8.424, 24.054], [6.421, 0.591, 22.951], [2.924, 7.274, 24.486], [9.921, 9.718, 24.425], [8.173, 1.708, 22.663], [2.253, 2.945, 12.938], [2.821, 5.558, 20.756], [1.174, 3.172, 24.056], [1.172, 4.428, 22.475], [3.373, 5.884, 16.78], [8.861, 8.636, 14.272], [5.725, 4.847, 15.69], [6.786, 1.62, 14.833], [4.157, 7.307, 17.4], [0.053, 5.288, 10.67], [1.198, 1.651, 19.417], [4.181, 0.932, 15.516], [6.948, 3.921, 13.419], [9.88, 3.924, 13.535], [-0.056, 10.096, 14.46], [4.995, 4.971, 18.601], [9.878, 0.353, 20.902], [7.206, 4.818, 14.923], [8.588, 8.414, 16.976], [8.253, 10.468, 18.657], [6.252, 0.064, 17.185], [5.685, 1.213, 16.123], [0.295, 4.625, 14.871], [2.904, 1.614, 19.039], [2.438, 1.544, 14.429], [8.193, 5.296, 18.637], [9.183, 7.633, 15.518], [4.64, 0.881, 19.206], [7.852, 6.392, 14.9], [0.493, 3.403, 15.974]]}, "run_times": ["melt and quench of 2 cells with the learned potential PET-MAD, 64 runs (170 atoms): 3,135 to 6,532 s each on 4 vCPUs (AMD EPYC).", "r²SCAN relaxation, 127 runs (170 atoms): 95 to 1,466 s each on 16 vCPUs (AMD EPYC, Intel Xeon).", "HSE06 single point, 4 runs (170 atoms): 606 to 835 s each on 16 vCPUs (AMD EPYC)."]}